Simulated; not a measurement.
{"formula": "YPdCu", "space_group": "C2/m", "property": "plasma frequency and Fermi velocity", "method": {"name": "r²SCAN", "program": "The DFT code and BoltzTraP2 26.3.1", "known_error": "In our tests on 28 metals, its plasma frequencies missed the measured ones by 13% in the median and were mostly too high, most of all in the magnets Fe and FeSn, at 1.7 and 2.6 times the measured."}, "notes": ["BoltzTraP2 interpolated the bands from 1378 irreducible k-points. The sums over the Fermi surface are at 300 K, without spin–orbit coupling. The plasma frequency is Drude's, unscreened. All electrons are taken to have one mean free path λ, which isn't calculated. Correlations that make electrons heavier are left out."], "values": {"plasma_frequency_eV": 4.26, "rms_fermi_velocity_1e5_m_per_s": 5.36, "resistivity_times_mean_free_path_1e-16_ohm_m2": 15.5, "lowest_plasma_frequency_eV": 3.94, "highest_plasma_frequency_eV": 4.72, "resistivity_times_mean_free_path_along_best_axis_1e-16_ohm_m2": 12.7, "resistivity_times_mean_free_path_along_worst_axis_1e-16_ohm_m2": 17.8}, "structure": {"cell": {"a": 10.252, "b": 4.25, "c": 6.849, "beta": 131.49}, "sites": [["Y", "4i", 0.0469, 0, 0.2989], ["Pd", "4i", 0.329, 0, 0.2747], ["Cu", "4i", 0.3484, 0, 0.8977]], "relaxed_in": "r²SCAN", "starting_structure": "a calculated one from the Alexandria database"}, "ground_state": {"method": "r²SCAN", "program": "dft", "energy_above_hull_meV_per_atom": 42, "magnetic_order": "none"}, "notes_on_the_results": {"notes": ["The plasma frequency is 4.72 eV along b, 4.09 at 17° from c and 3.94 at 17° from the normal to the bc plane, with a root mean square of 4.26. On their own k-mesh, these sums have 0.45 states per eV and atom at the Fermi level.", "The resistivity times λ is 12.7 × 10⁻¹⁶ Ω m² along b, 17.0 at 16° from the normal to the bc plane and 17.8 at 16° from c, with a harmonic mean of 15.5."]}, "run_times": {"this_property": ["r²SCAN single point with band energies (6 atoms, 400 k-points, bands at 186 k-points): 22 s on 4 vCPUs (Intel Xeon).", "r²SCAN single point with band energies, 4 runs (6 atoms, 400 k-points): from 9 s (bands at 554 k-points) to 14 s (bands at 320 k-points) on 16 vCPUs (AMD EPYC), summing to 45 s.", "BoltzTraP2, band interpolation and Boltzmann transport, 3 runs (6 atoms, 5 bands): from 8 s (554 irreducible k-points) to 13 s (1,378 irreducible k-points) on 4 vCPUs (Intel Xeon), summing to 31 s.", "Together these used 16 vCPU-minutes."]}}